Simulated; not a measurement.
{"formula": "Pt5GaAs", "space_group": "P4/mmm", "property": "band gap", "method": {"name": "HSE06, without phonons or spin–orbit coupling, but for the values that name the coupling", "program": "dft", "known_error": "In our tests HSE06 closed several narrow gaps, of up to 0.3 eV, and an optical one of 0.75 eV. A zero can also be false where the real crystal has a lower symmetry."}, "values": {"band_gap_eV": 0.0, "band_gap_with_spin_orbit_eV": 0.0}, "structure": {"cell": {"a": 3.951, "c": 7.059}, "sites": [["Pt", "1a", 0, 0, 0], ["Pt", "4i", 0, 0.5, 0.2751], ["Ga", "1c", 0.5, 0.5, 0], ["As", "1b", 0, 0, 0.5]], "relaxed_in": "r²SCAN", "starting_structure": "a calculated one from the Alexandria database"}, "ground_state": {"method": "r²SCAN", "program": "dft", "energy_above_hull_meV_per_atom": 20, "band_gap_eV": 0.0, "band_gap_with_spin_orbit_eV": 0.0, "magnetic_order": "none"}, "notes_on_the_results": {"notes": ["When HSE06 is made self-consistent with spin–orbit coupling, there is still no gap."]}, "run_times": {"this_property": ["HSE06 single point with band energies (7 atoms, 128 k-points, bands at 4 k-points): 17 s on 16 vCPUs (AMD EPYC).", "r²SCAN+SOC single point with band energies (7 atoms, 294 k-points, with a search for the band edges over many further k-points): 11 s on 16 vCPUs (AMD EPYC).", "HSE06+SOC single point with band energies (7 atoms, 128 k-points, bands at 3 k-points): 2.0 min on 16 vCPUs (AMD EPYC).", "Together these used 39 vCPU-minutes."]}}